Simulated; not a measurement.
{"formula": "MgCu2Au6", "space_group": "C2/m", "property": "relaxed structure and formation energy", "method": {"name": "r²SCAN", "program": "dft", "known_error": "On alloys and other crystals with few anions or none in our tests, it missed measured formation enthalpies by 0.05 eV per atom and volumes by 1.5% on average. Its competing phases and elements may have used any of our builds. Put on one zero, their energies agreed within 0.13 meV per atom in nine of ten, but about one magnetic run in fifty ended in another state."}, "notes": ["A learned potential took the relaxation's first steps, and DFT finished it. No distortion of lower symmetry was looked for, except any that an order of spins or orbitals brings, so the crystal may be unstable against one.", "The values with spin–orbit coupling rest on a further run, with no atom moved. All the others leave it out.", "The hull is built from a list of measured and predicted phases of these elements, in the same method. Most of those were relaxed by a learned potential and then loosely by DFT, which in a few left the potential's cell as it was.", "In our tests the cohesive energies of 22 transition metals missed by 0.4 eV per atom on average, and a compound carries its elements' errors in proportion.", "The states at the Fermi level are averaged over about 0.1 eV.", "A label such as Au1 counts that element's sites, in the structure's order.", "The formation energy is relative to hcp Mg, fcc Cu and fcc Au.", "Our list of phases has no other structure of this formula, so none was compared."], "structure": {"cell": {"a": 8.779, "b": 4.084, "c": 8.421, "beta": 105.46}, "sites": [["Mg", "2a", 0, 0, 0], ["Cu", "4i", 0.3242, 0, 0.7694], ["Au", "4i", 0.0016, 0, 0.3185], ["Au", "4i", 0.3333, 0, 0.4435], ["Au", "4i", 0.337, 0, 0.1014]], "relaxed_in": "r²SCAN", "before_relaxation": {"source": "a calculated one from the Alexandria database", "space_group": "C2/m", "cell": {"a": 8.884, "b": 4.134, "c": 8.531, "beta": 105.61}, "sites": [["Mg", "2a", 0, 0, 0], ["Cu", "4i", 0.3247, 0, 0.7704], ["Au", "4i", 0.0015, 0, 0.3196], ["Au", "4i", 0.3331, 0, 0.4434], ["Au", "4i", 0.3372, 0, 0.1019]]}}, "values": {"formation_energy_eV_per_atom": -0.167, "energy_above_hull_meV_per_atom": 43, "cohesive_energy_eV_per_atom": 3.5, "band_gap_eV": 0.0, "states_at_fermi_level_per_eV_per_atom": 0.26, "unenhanced_sommerfeld_coefficient_mJ_per_K2_per_mol_of_atoms": 0.6, "density_g_per_cm3": 15.22, "volume_Å3_per_atom": 16.17, "magnetic_order": "none", "formation_energy_with_spin_orbit_eV_per_atom": -0.175, "band_gap_with_spin_orbit_eV": 0.0, "states_at_fermi_level_with_spin_orbit_per_eV_per_atom": 0.26, "dimensions_of_bonding": 3, "is_polar": false, "nearest_neighbours_Å": {"Mg–Au": 2.68, "Cu–Au": 2.76}, "neighbours": {"Mg": "8 Au (2 at 2.68, 4 at 2.76 and 2 at 2.85 Å) and 4 Cu at 2.95 Å [cuboctahedron]", "Cu": "10 Au at 2.76 to 2.88 Å and 2 Mg at 2.95 Å [cuboctahedron]", "Au1": "1 Mg at 2.68 Å, 3 Cu (1 at 2.76 and 2 at 2.77 Å) and 8 Au at 2.82 to 3.06 Å [cuboctahedron]", "Au2": "3 Cu (1 at 2.77 and 2 at 2.82 Å) and 9 Au at 2.82 to 2.96 Å [cuboctahedron]", "Au3": "3 Mg (2 at 2.76 and 1 at 2.85 Å), 4 Cu (1 at 2.77, 2 at 2.86 and 1 at 2.88 Å) and 5 Au (2 at 2.83, 2 at 2.86 and 1 at 2.89 Å) [cuboctahedron]"}, "lowest_mixture_of_other_formulas": [{"formula": "Mg3Au10", "space_group": "P6_3/m", "share_of_atoms": 0.481, "formation_energy_eV_per_atom": -0.382, "structure_is_by_analogy": true}, {"formula": "Cu2Au3", "space_group": "I4/mmm", "share_of_atoms": 0.37, "formation_energy_eV_per_atom": -0.05, "structure_is_from": "Alexandria"}, {"formula": "CuAu", "space_group": "P4/mmm", "share_of_atoms": 0.148, "formation_energy_eV_per_atom": -0.055, "structure_is_from": "the Materials Project"}], "energy_above_that_mixture_meV_per_atom": 43}, "notes_on_the_results": {"notes": ["No lower state came from starting with parallel spins."]}, "run_times": {"relaxation_and_ground_state": ["The learned potential PET-MAD, first guess at the structure, which DFT may not use (9 atoms): 8 s on 4 vCPUs (Intel Xeon).", "r²SCAN single point, 2 runs (9 atoms): 15 s (72 k-points, spin-polarised) and 17 s (240 k-points, light settings) on 4 vCPUs (AMD EPYC).", "r²SCAN single point, 3 runs (9 atoms): from 7 s (240 k-points, spin-polarised, light settings) to 12 s (576 k-points) on 16 vCPUs (AMD EPYC), summing to 28 s.", "r²SCAN relaxation, 2 runs (9 atoms, 5 steps): 13 s (288 k-points) and 22 s (576 k-points) on 16 vCPUs (AMD EPYC).", "r²SCAN single point with band energies (9 atoms, 300 k-points, bands at 432 k-points): 22 s on 16 vCPUs (AMD EPYC).", "r²SCAN single point with density of states (9 atoms, 144 k-points, 1,152-point k-mesh for the density of states): 12 s on 16 vCPUs (AMD EPYC).", "r²SCAN+SOC single point with density of states (9 atoms, 144 k-points, 1,152-point k-mesh for the density of states): 40 s on 16 vCPUs (AMD EPYC).", "Together these used 39 vCPU-minutes."]}}